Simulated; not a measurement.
{"formula": "C14H8Ag2N8", "space_group": "P-1", "property": "spin–orbit splittings at the band edges", "method": {"name": "r²SCAN with spin–orbit coupling", "program": "dft", "known_error": "In our tests on 11 semiconductors with no atom heavier than tellurium, r²SCAN's split-off energies were typically 5% under the measured ones (in Carrier and Wei, arXiv:cond-mat/0403409), while its gaps are usually too narrow, and its spin splittings have had only one test against measurement (Sakano et al., arXiv:1205.3005)."}, "notes": ["The bands, and so the gap, were made self-consistent with spin–orbit coupling, with no atom moved.", "The crystal has an inversion, which with time reversal keeps every level twofold, so no band's spins are split.", "Coordinates of k are in the reciprocal axes of the conventional cell.", "The remaining notes are on the crystal's structure and ground state.", "The gap in r²SCAN+rVV10 is typically 20 to 30% too narrow, by our tests."], "structure": {"cell": {"a": 5.914, "b": 7.44, "c": 8.014, "alpha": 87.75, "beta": 84.53, "gamma": 80.66}, "sites": [["Ag", "2i", 0.1743, 0.1005, 0.3969], ["C", "2i", 0.0232, 0.4583, 0.9171], ["C", "2i", 0.0976, 0.6197, 0.3455], ["C", "2i", 0.1453, 0.5285, 0.1959], ["C", "2i", 0.2389, 0.3605, 0.8654], ["C", "2i", 0.2744, 0.2762, 0.7126], ["C", "2i", 0.2606, 0.9132, 0.0288], ["C", "2i", 0.3188, 0.8368, 0.7489], ["N", "2i", 0.108, 0.282, 0.609], ["N", "2i", 0.222, 0.9946, 0.153], ["N", "2i", 0.3358, 0.849, 0.6017], ["N", "2i", 0.3098, 0.8015, 0.9075], ["H", "2i", 0.2281, 0.6172, 0.4321], ["H", "2i", 0.3161, 0.4525, 0.1681], ["H", "2i", 0.3797, 0.3458, 0.944], ["H", "2i", 0.4401, 0.199, 0.6706]], "relaxed_in": "r²SCAN+rVV10", "starting_structure": "a measured one from the Crystallography Open Database"}, "values": {"r²SCAN_gap_without_the_coupling_eV": 1.93, "r²SCAN_gap_with_the_coupling_eV": 1.91, "valence_top_at": "zone-boundary point k = (0.5, 0, 0)", "conduction_bottom_at": "zone-boundary point k = (0.5, 0.5, 0)", "valence_spin_splitting_meV": 0, "valence_spin_splitting_coefficient_α_eV_Å": 0, "conduction_spin_splitting_meV": 0, "conduction_spin_splitting_coefficient_α_eV_Å": 0}, "ground_state": {"method": "r²SCAN+rVV10", "program": "dft", "energy_above_hull_meV_per_atom": 308, "magnetic_order": "none"}, "notes_on_the_results": {"notes": ["Without the coupling, neither edge is a threefold level that lies clear of the other bands, so no split-off energy is given.", "The remaining notes are on the crystal's structure and ground state.", "Its volume ends 8% smaller than in the measured structure from which it began. The calculation leaves out thermal and zero-point expansion."]}, "run_times": {"this_property": ["r²SCAN single point, 2 runs (32 atoms): 6 s (36 k-points) and 11 s (120 k-points) on 16 vCPUs (AMD EPYC).", "r²SCAN single point with band energies, 2 runs (32 atoms, 36 k-points): 14 s (bands at 59 k-points) and 18 s (bands at 112 k-points) on 16 vCPUs (AMD EPYC).", "r²SCAN+SOC single point with band energies (32 atoms, 36 k-points, with a search for the band edges over many further k-points): 21 s on 16 vCPUs (AMD EPYC).", "Together these used 19 vCPU-minutes."]}}